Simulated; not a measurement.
{"formula": "Cu10Fe2Sb4S13", "space_group": "I-42m", "property": "band gap", "method": {"name": "HSE06, without phonons or spin–orbit coupling", "program": "dft", "known_error": "In our tests on 44 magnetic insulators of 3d metals, HSE06 missed the measured gap, mostly an edge of absorption, by 0.7 eV on average, and was usually too wide."}, "notes": ["Whether the gap is direct is judged in the zone of the magnetic cell, which is twice as large as the crystal's primitive cell and folds its bands.", "HSE06 can open a false gap in a magnetic chalcogenide, pnictide or intermetallic compound of V, Cr, Fe, Co or Ni that is really a metal, or make a real gap far too wide: in one of our tests three times the measured one.", "HSE06 with spin–orbit coupling isn't set up here for magnets.", "Spin–orbit coupling, which is left out, may change this gap.", "The remaining notes are on the crystal's structure and ground state.", "r²SCAN can choose the wrong magnetic order, or give one to a crystal that really has none."], "structure": {"cell": {"a": 10.362, "c": 10.294}, "sites": [["Cu", "4d", 0, 0.5, 0.25], ["Cu", "8f", 0.2225, 0, 0], ["Cu", "8g", 0.252, 0, 0.5], ["Fe", "4e", 0, 0, 0.2263], ["Sb", "8i", 0.2277, 0.2277, 0.2326], ["S", "2a", 0, 0, 0], ["S", "8i", 0.1164, 0.1164, 0.6323], ["S", "16j", 0.1156, 0.3644, 0.8839]], "relaxed_in": "r²SCAN", "starting_structure": "a calculated one from the Materials Project"}, "values": {"band_gap_eV": 1.41, "gap_type": "indirect", "least_direct_gap_eV": 1.49, "band_gap_with_spin_orbit_eV": null}, "ground_state": {"method": "r²SCAN", "program": "dft", "energy_above_hull_meV_per_atom": 71, "band_gap_eV": 0.34, "band_gap_with_spin_orbit_eV": 0.32, "magnetic_order": "antiferromagnetic"}, "run_times": {"this_property": ["HSE06 single point with band energies (58 atoms, 4 k-points, bands at 3 k-points, spin-polarised): 5.2 min on 32 vCPUs (Intel Xeon)."]}}